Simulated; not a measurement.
{"formula": "LiY6Al5", "space_group": "Cmmm", "property": "electric field gradients and quadrupole couplings", "method": {"name": "r²SCAN", "program": "dft", "known_error": "In our tests on 74 crystals, 83 quadrupole couplings of various elements lay typically 10% from the measured ones, and within 25% four times in five, though small ones can be far off."}, "notes": ["The gradients are for atoms at rest. Vzz is the tensor's principal value of largest size. A coupling is the size of eQVzz/h, for the isotope's tabulated quadrupole moment Q (Stone, IAEA, INDC(NDS)-0833, 2021). A site's number counts its element's sites in the structure's order."], "caution": "Some of these results are doubtful; see the notes after them.", "values": {"sites": {"Li": {"Vzz_1e21_V_per_m2": 0.02}, "Y1": {"Vzz_1e21_V_per_m2": 0.85, "asymmetry": 0.48}, "Y2": {"Vzz_1e21_V_per_m2": 0.56, "asymmetry": 0.94}, "Al1": {"Vzz_1e21_V_per_m2": -1.91, "asymmetry": 0.17, "Vzz_axis": "along c", "isotope": "27Al", "quadrupole_coupling_size_MHz": 6.75, "highest_NQR_line_MHz": 2.01}, "Al2": {"Vzz_1e21_V_per_m2": 1.45, "asymmetry": 0.39, "Vzz_axis": "along c", "isotope": "27Al", "quadrupole_coupling_size_MHz": 5.15, "highest_NQR_line_MHz": 1.5}, "Al3": {"Vzz_1e21_V_per_m2": -0.3, "asymmetry": 0.42, "Vzz_axis": "along c", "isotope": "27Al", "quadrupole_coupling_size_MHz": 1.05, "highest_NQR_line_MHz": 0.307}}}, "structure": {"cell": {"a": 5.129, "b": 15.409, "c": 7.19}, "sites": [["Li", "2a", 0, 0, 0], ["Y", "4l", 0, 0.5, 0.252], ["Y", "8n", 0, 0.1679, 0.2486], ["Al", "2d", 0, 0, 0.5], ["Al", "4i", 0, 0.3397, 0], ["Al", "4j", 0, 0.3338, 0.5]], "relaxed_in": "r²SCAN", "starting_structure": "a calculated one from the Alexandria database"}, "ground_state": {"method": "r²SCAN", "program": "dft", "energy_above_hull_meV_per_atom": 4, "magnetic_order": "none"}, "notes_on_the_results": {"notes": ["By Löwdin's projections, Al1's p orbital along the axis of Vzz holds 0.98 electrons, and the two across it 0.76 each on average; Al2's p orbital along the axis of Vzz holds 0.74 electrons, and the two across it 0.89 each on average; Al3's p orbital along the axis of Vzz holds 0.79 electrons, and the two across it 0.77 each on average. These counts move charge from anions to cations, so they compare only between sites with like neighbours, and to about 0.03 electron. In our tests such counts followed large changes of a gradient, but not always those of about 10%.", "At Li, Y1 and Y2, a coarser mesh of k-points may change the gradient by up to a quarter, or by 0.04 × 10²¹ V/m² where it is small.", "At Li the asymmetry comes out as 0.68, and 7Li's coupling and highest NQR line as 0.019 and 0.01 MHz. Only Vzz is given as a value, and it shows only that the gradient is near zero, since in a metal so small a one may be mostly the k-mesh's noise.", "Where the asymmetry is near 1, Vzz's sign and axis say little."]}, "run_times": {"this_property": ["r²SCAN single point with electric field gradients, 2 runs (12 atoms): 8 s (320 k-points) and 36 s (648 k-points) on 16 vCPUs (Intel Xeon).", "r²SCAN single point (12 atoms, 320 k-points): 13 s on 16 vCPUs (Intel Xeon).", "Together these used 15 vCPU-minutes."]}}